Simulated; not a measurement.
{"formula": "Mg2HgSe3", "space_group": "Cc", "property": "lattice thermal conductivity", "of": {"temperature_K": 600}, "method": {"name": "the phonons' Boltzmann equation with three-phonon, four-phonon and isotope scattering, and wave-like tunnelling between branches, on forces from r²SCAN+rVV10", "program": "The DFT code, phono3py 4.13 and FourPhonon 1.3, with our own scripts for the force constants", "known_error": "In our tests near 300 K, some in PBEsol, crystals that were too anharmonic for this method or had imaginary modes came out at 0.3 to 4 times the measured value."}, "notes": ["Mg and Hg are ordered here on sites with like surroundings, over which a real sample may mix them at random. The conductivity is the ordered model's. Scattering by disorder is left out, so the disordered alloy's may be several times lower, above all where it mixes unlike masses.", "An element's sites are numbered in the order in which the structure lists them.", "Wavevectors q are in the reciprocal axes of the conventional cell. After ≡ comes the shortest equivalent one.", "The values leave out spin–orbit coupling.", "The remaining notes are on the crystal's structure and ground state.", "The gap in r²SCAN+rVV10 is typically 20 to 30% too narrow, by our tests."], "caution": "Some of these results are doubtful; see the notes after them.", "values": {"conductivity_W_per_m_K": null}, "structure": {"cell": {"a": 7.337, "b": 12.709, "c": 7.361, "beta": 109.6}, "sites": [["Mg", "4a", 0, 0.0821, 0], ["Mg", "4a", 0.0043, 0.2491, 0.5003], ["Hg", "4a", 0.0036, 0.4137, -0.0001], ["Se", "4a", 0.3707, 0.0876, 0.116], ["Se", "4a", 0.3745, 0.2571, 0.6309], ["Se", "4a", 0.3896, 0.4161, 0.1309]], "relaxed_in": "r²SCAN+rVV10", "starting_structure": "a calculated one from the Alexandria database"}, "ground_state": {"method": "r²SCAN+rVV10", "program": "dft", "energy_above_hull_meV_per_atom": 33, "magnetic_order": "none"}, "notes_on_the_results": {"notes": ["The conductivity isn't settled, since in displacements as large as thermal motion's at 600 K the cubic forces are 34.8% of the harmonic ones, and we trust force constants of the lattice at rest only up to 30%. Its phonons' widths are on average 7.8% of their frequencies. The fitted force constants give no imaginary phonon.", "The solution itself came to 0.58 W/(m K), as a mean over directions. That and the figures below may be far off, and count as no values. In our tests, crystals that were too anharmonic mostly came out at 0.4 to 0.9 times their measured conductivities, but CuI at 4 times. The force constants were fitted to the forces in 142 randomly displaced supercells, with Born charges found by perturbation theory with r²SCAN.", "By direction, the solution came to 0.58 W/(m K) along a, 0.49 along b and 0.67 along c.", "The heat capacity is 1.51 MJ/(m³ K). In displacements as large as classical thermal motion's, the cubic forces are 35% of the harmonic ones. The strongest bonds set that figure, which says little of a loosely held atom. Over all the modes, most of which carry little heat, the phonons' widths are on average 7.8% of their frequencies, and would be 4.4% without four-phonon scattering. Four-phonon collisions make 39% of the scattering of those that carry the heat.", "Half of the heat is carried by phonons below 23 cm⁻¹, and nine tenths below 102, in a spectrum that reaches 323 and whose widest gap runs from 176 to 272. Half is carried by free paths of over 6.6 nm, in modes that hold 0.68% of the heat capacity. Half is carried by phonons that are faster than 1.5 km/s, and half by those that live longer than 5.3 ps. These medians follow whichever modes still carry the heat, so more scattering can raise them.", "By frequency, in steps of 20 cm⁻¹ from zero, the shares of the heat are 40, 18, 7, 11, 13 and 7%, with 4% above 120. By branch, counted from the lowest at each wavevector, the first 6 carry 22, 25, 8, 1, 2 and 1%, and the other 30 together 40%.", "These are the 8 modes with the largest shares of the heat on this mesh of 810 wavevectors, each with its number of equivalent wavevectors, its frequency, speed and lifetime, and their joint share: branch 2 at q = (0, 0, 1/9), ×2, 8 cm⁻¹, 1.5 km/s, 89 ps, 3.0%; branch 1 at q = (0, 1/5, 1/9), ×4, 11 cm⁻¹, 1.9 km/s, 31 ps, 2.8%; branch 2 at q = (1/9, 1/5, 0), ×4, 15 cm⁻¹, 2.1 km/s, 26 ps, 2.7%; branch 2 at q = (0, 1/5, 0), ×2, 13 cm⁻¹, 2.2 km/s, 36 ps, 2.7%; branch 2 at q = (0, 1/5, 1/9), ×4, 16 cm⁻¹, 2.2 km/s, 22 ps, 2.6%; branch 1 at q = (1/9, 1/5, 0), ×4, 12 cm⁻¹, 1.8 km/s, 30 ps, 2.5%; branch 2 at q = (1/9, 0, −1/9), ×2, 12 cm⁻¹, 1.9 km/s, 46 ps, 2.3%; branch 3 at q = (1/9, 0, 0), ×2, 22 cm⁻¹, 3.8 km/s, 10 ps, 2.1%. The modes nearest Γ also stand for the longer waves that the mesh misses, so their shares, and those of the lowest frequencies, depend on the mesh. The four-phonon rates are sampled at random, so the lifetime and share of a mode that is scattered mostly that way can be far off.", "It would be 62% higher without four-phonon scattering, the same with one isotope of each element, and the same by relaxation times, which treat every collision as resisting the flow. Tunnelling between modes gives 31% of it, or 0.18 W/(m K), which is left out of the shares of the heat above. Our own correction for the longest sound waves, which phono3py's mesh samples poorly, gives 10% of the conductivity. In grains of 100 nm, whose walls scatter every phonon, it is 0.50 W/(m K), or 86% as much. Of the heat in those grains, tunnelling aside, half is carried below 42 cm⁻¹ and nine tenths below 105, and the lowest three branches carry 45%. With the bulk crystal's tunnelling, the conductivity within such a grain is 0.49 W/(m K) along a, 0.43 along b and 0.59 along c. Tunnelling isn't calculated again for the mean values without four-phonon scattering, with one isotope of each element and in grains, but is held at 0.18 W/(m K).", "By the fitted force constants, the lowest optical mode at Γ is 27 cm⁻¹, moving the atoms mostly along a, with 75% of its kinetic energy on Hg and 22% on Se (15% on Se3); and the lowest mode of the waves that double the cell, at the zone-boundary point q = (1, 0, 0) ≡ (0, 1, 0), is 22 cm⁻¹, with 77% of its kinetic energy on Hg and 22% on Se (18% on Se1). Under 40 cm⁻¹ the fit can be off by tens of cm⁻¹, and can hide a weak instability.", "At 600 K its phonons are strongly damped. Heat then also shifts their frequencies, which is left out, and can change the value by a third or more. This cell is nearly made up of copies of a smaller one, whose branches it folds together, so tunnelling's share isn't settled. In our test, on structures that a learned potential relaxed and with its forces, practically pure MgO, Si and AlN in cells of 16 to 64 atoms got 11 to 25% less conductivity than in their own cells, and up to 22% of it counted as tunnelling, against under 1%.", "A separate calculation of its harmonic spectrum, by frozen waves, found no imaginary mode at its own wavevectors."]}, "run_times": {"this_property": ["Drawing of randomly displaced supercells: 2 s on 4 vCPUs (Intel Xeon).", "r²SCAN+rVV10 single point, 146 runs: from 9 s (36 atoms, 6 k-points) to 48 s (60 atoms, 2×2×2 k-mesh) on 16 vCPUs, summing to 55 min.", "r²SCAN DFPT permittivity and Born charges with their ground state (12 atoms, 60 k-points, further k-points of its own for the field's response): 81 s on 16 vCPUs (AMD EPYC).", "phono3py and FourPhonon, phonon Boltzmann transport with three-phonon scattering and randomly sampled four-phonon processes, after a fit of force constants to given forces (12 atoms, 810 three-phonon q-points): 9.6 min on 16 vCPUs (AMD EPYC).", "Together these used 18 vCPU-hours."]}}